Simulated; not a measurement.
{"formula": "TlSe", "space_group": "I4/mcm", "property": "sound speeds, the Debye temperature, and rough estimates of the thermal conductivity", "method": {"name": "Christoffel's equation for sound, starting from the crystal as relaxed in r²SCAN+D3", "program": "dft", "run_in": "r²SCAN+D3", "by_quantity": ["Debye temperature, longitudinal speed of sound, transverse speed of sound: r²SCAN+D3, from the elastic constants"], "in_general": "The elastic constants, from strained cells in the ground state's own method, give the speeds and the Debye temperature. Cahill's model gives the conductivity of a glass, and Slack's formula a rough one for the crystal, with no scattering calculated and the anharmonicity guessed from Poisson's ratio. In our test on 51 measured crystals, with r²SCAN's elastic constants, Slack's was typically off by a factor of 2.6, either way. The ground state's own program gives the stresses. Our own scripts fit the elastic constants to them, and apply the published formulas."}, "values": {"longitudinal_sound_speed_of_a_polycrystal_in_km/s": 2.42, "shear_sound_speed_of_a_polycrystal_in_km/s": 1.33, "Debye_mean_of_the_sound_speeds_in_km/s": 1.47, "highest_sound_speed_in_any_direction_in_km/s": 2.97, "lowest_sound_speed_in_any_direction_in_km/s": 1.24, "acoustic_impedance_of_a_polycrystal_in_MRayl": 20.0, "Debye_temperature_from_the_elastic_constants_in_K": 144, "least_lattice_thermal_conductivity_at_300_K_by_Cahill's_model_in_W/(m_K)": 0.3, "lattice_thermal_conductivity_at_300_K_by_Slack's_formula_in_W/(m_K)": 1.2}, "structure": {"cell": {"a": 8.048, "c": 7.037}, "sites": [["Tl", "4a", 0, 0, 0.25], ["Tl", "4b", 0, 0.5, 0.25], ["Se", "8h", 0.1793, 0.6793, 0]], "relaxed_in": "r²SCAN+D3", "starting_structure": "a measured one from the Crystallography Open Database"}, "notes_on_the_results": {"notes": ["Sound, from the elastic constants by the DFT code's r²SCAN+D3: in a polycrystal 2.42 km/s lengthwise and 1.33 in shear, from a bulk modulus of 28.9 GPa, a shear modulus of 14.7 GPa and a density of 8.26 g/cm³. Its acoustic impedance is 20.0 MRayl.", "The three waves' speeds in km/s are 2.33, 1.26 and 1.24 along a; 2.97, 1.24 and 1.24 along c. Over all directions they range from 1.24 to 2.97.", "Debye temperature: 144 K, from a mean speed of 1.47 km/s, which is over the single crystal's directions and weights the slowest waves most.", "Cahill's model gives 0.30 W/(m K) at 300 K for the conductivity that its lattice would have as a glass, which is roughly the least that it could have.", "Slack's formula gives 1.2 W/(m K) at 300 K, for 8 atoms in the primitive cell and a Grüneisen parameter of 1.67, which is only guessed from Poisson's ratio, 0.28. No scattering of phonons was calculated."]}, "run_times": {"this_calculation": ["r²SCAN+D3 relaxation in a fixed cell for the elastic constants, 4 runs (8 atoms, 10×10×10 k-mesh): from 46 s (4 steps) to 2.7 min (6 steps) on 16 vCPUs (AMD EPYC), summing to 6.4 min."]}}